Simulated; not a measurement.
{"formula": "Ba6Pt2NBr3", "space_group": "C2/m", "property": "plasma frequency and Fermi velocity", "method": {"name": "r²SCAN+rVV10", "program": "The DFT code and BoltzTraP2 26.3.1", "known_error": "In our tests on 28 metals, its plasma frequencies missed the measured ones by 13% in the median and were mostly too high, most of all in the magnets Fe and FeSn, at 1.7 and 2.6 times the measured."}, "notes": ["BoltzTraP2 interpolated the bands from 3157 irreducible k-points. The sums over the Fermi surface are at 300 K, without spin–orbit coupling. The plasma frequency is Drude's, unscreened. All electrons are taken to have one mean free path λ, which isn't calculated. Correlations that make electrons heavier are left out."], "structure": {"cell": {"a": 7.59, "b": 13.147, "c": 8.329, "beta": 107.68}, "sites": [["Ba", "4i", 0.2329, 0, 0.7961], ["Ba", "8j", 0.2189, 0.1509, 0.201], ["Pt", "4g", 0, 0.3342, 0], ["N", "2a", 0, 0, 0], ["Br", "2d", 0, 0.5, 0.5], ["Br", "4h", 0, 0.1731, 0.5]], "relaxed_in": "r²SCAN+rVV10", "starting_structure": "a calculated one from the Alexandria database"}, "values": {"plasma_frequency_eV": 1.08, "rms_fermi_velocity_1e5_m_per_s": 1.86, "resistivity_times_mean_free_path_1e-16_ohm_m2": 83.7, "lowest_plasma_frequency_eV": 0.98, "highest_plasma_frequency_eV": 1.2, "resistivity_times_mean_free_path_along_best_axis_1e-16_ohm_m2": 68.5, "resistivity_times_mean_free_path_along_worst_axis_1e-16_ohm_m2": 96.7}, "ground_state": {"method": "r²SCAN+rVV10", "program": "dft", "energy_above_hull_meV_per_atom": 31, "magnetic_order": "none"}, "notes_on_the_results": {"notes": ["The plasma frequency is 1.20 eV along [101], 1.06 along b and 0.98 at 5° from [10−1], with a root mean square of 1.08. On their own k-mesh, these sums have 0.43 states per eV and atom at the Fermi level.", "The resistivity times λ is 68.5 × 10⁻¹⁶ Ω m² at 8° from [101], 91.9 along b and 96.7 at 13° from [10−1], with a harmonic mean of 83.7."]}, "run_times": {"this_property": ["r²SCAN+rVV10 single point with band energies, 10 runs (12 atoms, 120 k-points): from 21 s (bands at 64 k-points) to 2.0 min (bands at 1,578 k-points) on 16 vCPUs (Intel Xeon), summing to 9.9 min.", "BoltzTraP2, band interpolation and Boltzmann transport, 5 runs (12 atoms, 3 bands): from 3 s (64 irreducible k-points) to 68 s (3,157 irreducible k-points) on 4 vCPUs (AMD EPYC), summing to 85 s.", "Together these used 2.7 vCPU-hours."]}}